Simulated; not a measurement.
{"formula": "SbTeI", "space_group": "C2/m", "property": "relaxed structure and ground state", "method": {"name": "PBEsol", "program": "VASP 6.6.1", "in_general": "The crystal is relaxed with density functional theory in VASP, a plane-wave PAW code, using PBEsol, a GGA functional, with spin. DFT starts from a learned potential's guess (PET-MAD or PET-OMat) where that lies near the starting structure, and from the starting structure too where the guess goes far. A few collinear magnetic orders are tried wherever a moment survives, and the relaxation keeps the starting symmetry unless such an order lowers it. All this is at 0 K, for perfectly ordered crystals, without zero-point energy, spin–orbit coupling, a Hubbard U or long-range dispersion forces. VASP gives the energies, forces and stresses, and our own optimiser moves the atoms and the cell, with the stress corrected for the finite cutoff.", "caveats": ["Spin–orbit coupling, which is left out, may narrow this gap. In our tests on 207 iodides, pooled over methods from PBE and r²SCAN to hybrids and G₀W₀, it took 0.2 eV off the gap in the median, and up to 0.5.", "It is sometimes given in P-1, a subgroup of this structure's C2/m."]}, "structure": {"cell": {"a": 13.766, "b": 4.207, "c": 9.162, "beta": 128.91}, "sites": [["Sb", "4i", 0.1324, 0, 0.2499], ["Te", "4i", 0.1747, 0, 0.5968], ["I", "4i", 0.4199, 0, 0.1338]], "relaxed_in": "PBEsol", "starting_structure": "a measured one from the Crystallography Open Database", "before_relaxation": {"space_group": "C2/m", "cell": {"a": 13.676, "b": 4.228, "c": 9.194, "beta": 128.59}, "sites": [["Sb", "4i", 0.1342, 0, 0.2534], ["Te", "4i", 0.174, 0, 0.5944], ["I", "4i", 0.4184, 0, 0.1365]]}}, "values": {"volume_Å3_per_atom": 34.4, "density_g_per_cm3": 6.05, "formation_energy_eV_per_atom": -0.214, "band_gap_eV": 0.67, "least_direct_gap_eV": 1.02, "magnetic_order": "none"}, "measured": ["Measured at an unlisted temperature: a = 13.676 Å, b = 4.228 Å, c = 9.194 Å and β = 128.59° (Ibanez et al., Journal of Solid State Chemistry, 1983; COD 1008205). The relaxed volume is 0.6% smaller. In the measured cell, the relaxed fractional coordinates put every atom within 0.05 Å of its measured place."], "notes_on_the_results": {"notes": ["Relaxed SbTeI: space group C2/m, 6 atoms in the primitive cell, 34.40 Å³ per atom, 6.05 g/cm³", "Neighbours: Sb has 3 Te (1 at 2.85 and 2 at 2.96 Å), 4 I (2 at 3.19 and 2 at 3.76 Å) and 1 Sb at 3.65 Å. Te has 3 Sb (1 at 2.85 and 2 at 2.96 Å). I has 4 Sb (2 at 3.19 and 2 at 3.76 Å, the nearest two 82° apart).", "The strongest bonds, judged by their lengths, form chains, and the shortest contact between those is Sb–Sb at 3.65 Å.", "Formation energy: −0.214 eV per atom, from rhombohedral Sb (space group R-3m), trigonal Te (space group P3_121) and solid I₂ (space group Cmce).", "Magnetism: no moments survive from a start with parallel spins.", "Band gap (PBEsol): 0.67 eV, indirect, from a point near k = (0, 0.15, 0) to a point near k = (0.33, 0, 0.36). The least direct gap is 1.02 eV, at a point near k = (0.38, 0, 0.34). Spin–orbit coupling, which is left out, may narrow this gap. In our tests on 207 iodides, pooled over methods from PBE and r²SCAN to hybrids and G₀W₀, it took 0.2 eV off the gap in the median, and up to 0.5. Here k is in the reciprocal axes of the conventional cell."]}, "run_times": {"this_calculation": ["VASP, PBEsol single point (6 atoms, 24 k-points, spin-polarised, light settings): 25 s on 16 vCPUs (AMD EPYC).", "The learned potential PET-OMat, finite-difference Hessian to precondition DFT's relaxation, 2 runs (6 atoms): 8 to 9 s each on 4 vCPUs (AMD EPYC).", "VASP, PBEsol relaxation, 2 runs (6 atoms): 96 s (120 k-points, 3 steps) and 2.5 min (48 k-points, 6 steps) on 16 vCPUs (AMD EPYC).", "VASP, PBEsol single point with band energies (6 atoms, 120 k-points, bands at 217 k-points): 1.9 min on 16 vCPUs (AMD EPYC).", "Together these used 1.7 vCPU-hours."]}}